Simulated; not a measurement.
{"formula": "VP4", "space_group": "C2/c", "property": "barrier to an atom's migration", "of": {"atom": "P", "mechanism": "vacancy", "path": "the easiest that leads in all three directions"}, "method": {"name": "r²SCAN in a supercell, on paths from nudged elastic bands in the learned potential PET-OMat", "program": "The DFT code, with UPET 0.3.1 and ASE 3.30 for the paths", "known_error": "Neutral vacancies in crystals with a gap weren't tested against measurements, but plain r²SCAN missed 15 measured barriers of other vacancies by 0.12 eV on average; the highest of those barriers is about 0.6 eV; none of those tests was on a magnet."}, "notes": ["The barrier is the least energy, above the lowest form of one isolated vacancy, at which the hops that were found join into one network in three directions. The energy to make the vacancy, its binding to other defects, and zero-point motion are left out.", "The supercell has 60 atoms and repeats every 9.4 Å, with the crystal's lattice held. The supercell is neutral, but its vacancy may pass charge to the crystal's bands, and a real one may be charged.", "The potential's own figures come from structures that the learned potential PET-OMat relaxed and DFT didn't. The potential was trained on PBE.", "An element's sites are numbered in the order in which the structure lists them.", "The search follows a limited number of forms and hops, and can miss a lower path.", "Fixed settings of the search for hops, unless a run says otherwise: BFGS relaxes the defect's forms to 0.015 eV/Å or for 150 steps, whichever comes first. Each hop is first relaxed halfway along, in up to 5 of the roomiest ways past the atoms in between. Only hops that may bear on a barrier, and a few more, get a band, by one of those ways. Another way gets one only if its middle lies below that band's top, so a lower way can be missed. A band starts with 5 to 9 images between its ends, and has springs of 1 eV/Å² and the improved tangent. FIRE moves it to 0.3 eV/Å or for 25 steps, and then, with its top image climbing and looser limits for the others, to 0.04 eV/Å or for 80 steps. A band that passes a resting place is split there. A top image that hasn't settled is then moved on its own, by BFGS. A hop is given up if its ends relax to other places, if over 0.12 eV/Å is left on its top image, or if an atom jumps over 2.2 Å between images. In a larger cell BFGS relaxes each form and saddle to 0.01 eV/Å or for 110 steps, with a saddle kept from moving along its unstable mode, or along its band if none is found. It counts as lost there if its fastest atom's distance to one of its 4 nearest neighbours changes by over 0.3 Å. Any band still running 120 minutes into the search is stopped, and so is any relaxation at 180 minutes.", "Fixed settings of the denser bands in PET-OMat: up to 12 hops that still have no saddle, and may decide the easiest path or the barrier that was asked for, get such bands from two starts, and keep the lower. Those have 7 to 35 images between their ends, whatever number the run has set, and springs of 5 eV/Å². FIRE moves them whole for up to 250 steps, and only then do their top images climb, by BFGS. They are given up 220 minutes into the search, and in this potential the search's other two limits on time are 180 minutes longer than usual.", "Fixed settings of DFT's correction of a hop: it takes up to 10 quasi-Newton steps, which start from the potential's force constants and move no atom over 0.2 Å. They end once the next is predicted to change the energy by under 0.02 eV, or 0.06 after the last that is allowed, and that change is added. A saddle whose first forces reach 0.15 eV/Å (rms) is also tested by a step off it, if any step is left.", "The remaining notes are on the crystal's structure and ground state.", "r²SCAN can choose the wrong magnetic order, or give one to a crystal that really has none."], "caution": "Some of these results are doubtful; see the notes after them.", "structure": {"cell": {"a": 5.308, "b": 11.088, "c": 6.072, "beta": 112.01}, "sites": [["V", "4e", 0, 0.0678, 0.25], ["P", "8f", 0.2227, 0.4112, 0.3228], ["P", "8f", 0.223, 0.2705, 0.8135]], "relaxed_in": "r²SCAN", "starting_structure": "a measured one from the Crystallography Open Database"}, "values": {"barrier_in_all_three_directions_eV": 2.51, "hops_calculated_in_DFT": [{"between": "P1 and P1", "length_Å": 4.23, "saddle_above_the_lowest_form_eV": 2.51}, {"between": "P1 and P1", "length_Å": 3.62, "direction": "in the bc plane", "saddle_above_the_lowest_form_eV": 2.54}, {"between": "P2 and P1", "length_Å": 3.53, "direction": "along b", "saddle_above_the_lowest_form_eV": 2.67}, {"between": "P1 and P1", "length_Å": 4.23, "saddle_above_the_lowest_form_eV": 2.84}, {"between": "P1 and P1", "length_Å": 3.53, "saddle_above_the_lowest_form_eV": 3.09}, {"between": "P2 and P1", "length_Å": 4.16, "saddle_above_the_lowest_form_eV": 3.16}], "energy_above_the_lowest_form_eV": {"P2": 0.0, "P1": 0.06}, "neighbours_of_the_moving_atom": {"at_the_limiting_saddle": "2 V at 2.51 Å and 2 P at 2.31 Å", "nearest_other_atom_there": "P at 3.15 Å", "nearest_V_there_had_they_not_moved": "2.63 Å", "nearest_V_when_it_is_on_its_lattice_site": "2 at 2.42 to 2.47 Å"}, "by_the_learned_potential_alone": {"barrier_in_all_three_directions_without_size_correction_eV": 1.91, "energies_along_the_limiting_hop_without_size_correction_eV": [0.32, 0.9, 1.66, 1.9, 1.91, 1.89, 1.66, 0.93, 0.32], "limiting_hop_bows_by_Å": 0.3}}, "ground_state": {"method": "r²SCAN", "program": "dft", "energy_above_hull_meV_per_atom": 0, "magnetic_order": "antiferromagnetic"}, "notes_on_the_results": {"notes": ["As the potential relaxes it in this supercell, without DFT, the vacancy is lowest at P2. It is 0.32 eV higher at P1.", "The path also needs 3 other kinds of hop, with lower saddles, which this calculation left to the potential.", "The barrier isn't corrected for the strain between the defect and its periodic copies, which is often worth 0.1 eV. The potential's correction, from a cell of 240 atoms (15.8 Å), wasn't applied, since the potential misses r²SCAN's energy for a form or saddle here by over 0.2 eV. The potential's own barrier is about the same in both cells, at 1.91 and 1.90 eV.", "With the vacancy at rest the supercell has an empty level that is no higher than the top of the crystal's valence band, so the vacancy itself is probably charged.", "The supercell's net moment is 0.8 μB with the vacancy at rest, and 0.1 at the saddle. Each was started from one pattern of spins, and other states of the spins or orbitals, which weren't searched, could shift the barrier.", "On the potential's vacancy and saddle, r²SCAN found forces of 0.15 eV/Å (rms). Relaxing them in r²SCAN moved atoms by up to 0.12 Å. That took 1 step for the vacancy and 1 step for the saddle.", "Of 27 candidate hops, the potential has a finished band for 22. With no correction for the cell's size, it has the limiting hop's top at 1.91 eV. The lowest hops that this calculation left to the potential are one from P2 to P2, of 2.22 Å, with its top at 0.38 eV; one from P2 to P2, of 2.20 Å in the ac plane, at 0.61 eV; one from P2 to P1, of 2.24 Å, at 0.70 eV. Those with no finished band include one from P2 to P1, of 4.86 Å, whose roughly relaxed middle lies at 2.41 eV.", "The easiest path, which crosses the crystal along [101], takes 0.65 eV with a size correction, by a calculation that rests partly on structures which only the potential relaxed.", "For such a defect a potential can be much farther from DFT than for a simple ion in a salt. To the potential this lattice is stretched, with a mean tension of 3.0 GPa, which can shift its own values. PET-OMat takes no spins as input, and learned mostly from parallel ones.", "In the supercell the potential has 0.61 eV for the saddle that limits its own easiest path, and on the same structures, with no atom moved, a second potential, MACE-MPA-0, has 0.60 eV.", "The remaining notes are on the crystal's structure and ground state.", "Calculated moments can open a gap as narrow as this crystal's in one that is really a metal, as r²SCAN's do in TaSe₂, though a real gap may also be wider."]}, "run_times": {"this_property": ["The learned potential PET-OMat, relaxations and nudged elastic bands for a vacancy's hops, then single points of the smaller cell in MACE-MPA-0 (59 atoms, at least 22 paths, minima and saddles relaxed again with 239 atoms): 32 min on 16 vCPUs (AMD EPYC).", "The learned potential PET-OMat, finite-difference Hessian to precondition DFT's steps, 8 runs (59 atoms): 30 to 49 s each on 4 vCPUs (AMD EPYC), summing to 5.0 min.", "r²SCAN single point, 32 runs (59 atoms, 6 k-points, spin-polarised): 17 to 25 s each on 16 vCPUs (AMD EPYC), summing to 11 min.", "Together these used 12 vCPU-hours."]}}